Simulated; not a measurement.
{"formula": "CoPdTeO6", "space_group": "P-31c", "property": "electric field gradients and quadrupole couplings", "method": {"name": "r²SCAN+U (U = 2.3 eV on Co)", "program": "dft", "known_error": "In our tests on 74 crystals, none a known magnet or with a U, 83 quadrupole couplings lay typically 10% from the measured ones, but small ones can be far off, and in four salts with nearly degenerate d orbitals Fe's Mössbauer splittings were mostly 1.6 to 3 times too large."}, "notes": ["The gradients are for atoms at rest. Vzz is the tensor's principal value of largest size. A coupling is the size of eQVzz/h, for the isotope's tabulated quadrupole moment Q (Stone, IAEA, INDC(NDS)-0833, 2021).", "Spin–orbit coupling is left out, which can move the gradients at and beside Te. In our tests it moved some heavy elements' by next to nothing, and Bi's in Bi₂Se₃ by over half.", "The gradients are those of the magnetic state, whose order, uneven filling of the orbitals or slight distortion can give a site a gradient or an asymmetry that the structure's symmetry forbids. Where it makes a site's atoms differ, the largest is given. An NQR line leaves out the hyperfine field of that order, which would split it.", "The remaining notes are on the crystal's structure and ground state.", "In our tests on oxides, the gap in r²SCAN with a U missed measured ones by 0.5 eV on average, and was about as often too wide as too narrow.", "r²SCAN+U can choose the wrong magnetic order, or give one to a crystal that really has none."], "caution": "The crystal's structure or ground state is in some doubt; see the notes after the results.", "structure": {"cell": {"a": 5.092, "c": 8.917}, "sites": [["Co", "2b", 0, 0, 0], ["Pd", "2c", "1/3", "2/3", 0.25], ["Te", "2d", "2/3", "1/3", 0.25], ["O", "12i", 0.0085, 0.3541, 0.6314]], "relaxed_in": "r²SCAN+U (U = 2.3 eV on Co)", "starting_structure": "a calculated one from the Alexandria database"}, "values": {"sites": {"Co": {"Vzz_1e21_V_per_m2": 8.46, "asymmetry": 0.0, "Vzz_axis": "along c", "isotope": "59Co", "quadrupole_coupling_size_MHz": 85.9, "highest_NQR_line_MHz": 18.4}, "Pd": {"Vzz_1e21_V_per_m2": null}, "Te": {"Vzz_1e21_V_per_m2": 5.62, "asymmetry": 0.0}, "O": {"Vzz_1e21_V_per_m2": -15.0, "asymmetry": 0.27, "isotope": "17O", "quadrupole_coupling_size_MHz": 9.3, "highest_NQR_line_MHz": 2.75}}}, "ground_state": {"method": "r²SCAN+U", "program": "dft", "energy_above_hull_meV_per_atom": 0, "magnetic_order": "antiferromagnetic"}, "notes_on_the_results": {"notes": ["In 10²¹ V/m², Vzz comes out as −2.13 (asymmetry 0.00) at Pd. That isn't given as a value, since it's what is left of large parts that cancel, on which our codes have disagreed.", "By Löwdin's projections, Co's d orbitals hold 7.16 electrons, and dxy + dx²−y² − (dxz + dyz)/2 − dz² is +0.33, with z along the axis of Vzz. These counts move charge from anions to cations, so they compare only between sites with like neighbours, and to about 0.03 electron. A positive imbalance makes Vzz more positive, but uneven p orbitals, which aren't counted, often outweigh it.", "The remaining notes are on the crystal's structure and ground state.", "The electrons with a U may settle in several states, and this is the lowest that a search found in this cell."]}, "run_times": {"this_property": ["r²SCAN+U single point with electric field gradients (18 atoms, 320 k-points, spin-polarised): 33 s on 16 vCPUs (AMD EPYC).", "r²SCAN+U single point (18 atoms, 320 k-points, spin-polarised): 38 s on 16 vCPUs (AMD EPYC).", "Together these used 19 vCPU-minutes."]}}